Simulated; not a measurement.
{"formula": "Pd7SnSe2", "space_group": "I4/mmm", "property": "relaxed structure and formation energy", "method": {"name": "r²SCAN", "program": "dft", "known_error": "On compounds other than oxides and halides in our tests, it missed measured formation enthalpies by 0.06 eV per atom and volumes by 1.6% on average. Its competing phases and elements may have used any of our builds. Put on one zero, their energies agreed within 0.13 meV per atom in nine of ten, but about one magnetic run in fifty ended in another state."}, "notes": ["A learned potential took the relaxation's first steps, and DFT finished it. No distortion of lower symmetry was looked for, except any that an order of spins or orbitals brings, so the crystal may be unstable against one.", "The values with spin–orbit coupling rest on a further run, with no atom moved. All the others leave it out.", "The hull is built from a list of measured and predicted phases of these elements, in the same method. Most of those were relaxed by a learned potential and then loosely by DFT, which in a few left the potential's cell as it was.", "In our tests the cohesive energies of 22 transition metals missed by 0.4 eV per atom on average, and a compound carries its elements' errors in proportion.", "The states at the Fermi level are averaged over about 0.1 eV.", "A label such as Pd1 counts that element's sites, in the structure's order.", "The formation energy is relative to fcc Pd (ferromagnetic in r²SCAN, unlike the real metal; the moments lower that metal by about 10 meV per Pd atom), grey Sn and trigonal Se.", "Our list of phases has no other structure of this formula, so none was compared."], "values": {"formation_energy_eV_per_atom": -0.287, "energy_above_hull_meV_per_atom": 83, "cohesive_energy_eV_per_atom": 3.99, "band_gap_eV": 0.0, "states_at_fermi_level_per_eV_per_atom": 0.6, "unenhanced_sommerfeld_coefficient_mJ_per_K2_per_mol_of_atoms": 1.42, "density_g_per_cm3": 9.97, "volume_Å3_per_atom": 17.01, "magnetic_order": "none", "formation_energy_with_spin_orbit_eV_per_atom": -0.281, "band_gap_with_spin_orbit_eV": 0.0, "states_at_fermi_level_with_spin_orbit_per_eV_per_atom": 0.61, "dimensions_of_bonding": 3, "is_polar": false, "nearest_neighbours_Å": {"Pd–Se": 2.57, "Pd–Pd": 2.81, "Pd–Sn": 2.81}, "neighbours": {"Pd1": "8 Pd at 2.81 Å and 4 Sn at 2.92 Å [cuboctahedron]", "Pd2": "4 Se at 2.58 Å and 6 Pd (4 at 2.92 and 2 at 3.10 Å) [PdSe₄ tetrahedron]", "Pd3": "2 Se at 2.57 Å, 7 Pd (2 at 2.81, 4 at 2.92 and 1 at 3.10 Å) and 2 Sn at 2.81 Å", "Sn": "12 Pd (8 at 2.81 and 4 at 2.92 Å) [cuboctahedron]", "Se": "8 Pd (4 at 2.57 and 4 at 2.58 Å) [SePd₈ cube]"}, "lowest_mixture_of_other_formulas": [{"formula": "Pd5Sn", "space_group": "Cmme", "share_of_atoms": 0.52, "formation_energy_eV_per_atom": -0.353, "structure_is_by_analogy": true}, {"formula": "Pd17Se15", "space_group": "Pm-3m", "share_of_atoms": 0.427, "formation_energy_eV_per_atom": -0.375, "structure_is_from": "the Materials Project"}, {"formula": "Pd3Sn", "space_group": "Pm-3m", "share_of_atoms": 0.053, "formation_energy_eV_per_atom": -0.5, "structure_is_from": "the Materials Project"}], "energy_above_that_mixture_meV_per_atom": 83}, "structure": {"cell": {"a": 4.124, "c": 20.003}, "sites": [["Pd", "2a", 0, 0, 0], ["Pd", "4d", 0, 0.5, 0.25], ["Pd", "8g", 0, 0.5, 0.0952], ["Sn", "2b", 0, 0, 0.5], ["Se", "4e", 0, 0, 0.1721]], "relaxed_in": "r²SCAN", "before_relaxation": {"source": "a calculated one from the Alexandria database", "space_group": "I4/mmm", "cell": {"a": 4.165, "c": 20.107}, "sites": [["Pd", "2a", 0, 0, 0], ["Pd", "4d", 0, 0.5, 0.25], ["Pd", "8g", 0, 0.5, 0.0962], ["Sn", "2b", 0, 0, 0.5], ["Se", "4e", 0, 0, 0.1725]]}}, "notes_on_the_results": {"notes": ["Through its 4 Se, Pd2 shares edges with 6 Pd, and corners with 16 Pd (Pd–Se–Pd 106 to 180°). Through its 2 Se, Pd3 shares an edge with 1 Pd, and corners with 12 Pd (Pd–Se–Pd 69 to 180°). That count leaves out Sn.", "No lower state came from starting with parallel or opposed spins."]}, "run_times": {"relaxation_and_ground_state": ["The learned potential PET-MAD, first guess at the structure, which DFT may not use (10 atoms): 11 s on 4 vCPUs (Intel Xeon).", "r²SCAN single point, 17 runs: from 6 s (10 atoms, 243 k-points, light settings) to 23 s (20 atoms, 100 k-points, spin-polarised, light settings) on 4 vCPUs (AMD EPYC), summing to 3.9 min.", "r²SCAN relaxation (10 atoms, 243 k-points, 7 steps): 9 s on 16 vCPUs (AMD EPYC).", "r²SCAN single point with band energies (10 atoms, 256 k-points, bands at 157 k-points): 6 s on 16 vCPUs (AMD EPYC).", "r²SCAN single point with density of states (10 atoms, 147 k-points, 1,176-point k-mesh for the density of states): 12 s on 4 vCPUs (AMD EPYC).", "r²SCAN+SOC single point with density of states (10 atoms, 147 k-points, 1,176-point k-mesh for the density of states): 25 s on 16 vCPUs (Intel Xeon).", "Together these used 28 vCPU-minutes."]}}